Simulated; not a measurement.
{"formula": "Sr2YAlTe5", "space_group": "Cmc2_1", "property": "point defect", "of": {"defect": "Zr on Y's site"}, "method": {"name": "r²SCAN+rVV10 supercell at one k-point, searched from several starting structures in PBEsol, corrected for its size, and set against HSE06's band edges", "program": "VASP 6.6.1, with our DFT code for the band edges and the permittivity, our DFT code for the search for higher spins, and pydefect 0.10.1 for the correction"}, "notes": ["Charges from +1 to −1 were calculated, in a supercell of 54 atoms whose images lie 11.9 Å apart. There, at one mean-value k-point, away from Γ, VASP relaxed ten defect structures with PBEsol, and then, with r²SCAN+rVV10, the best at each charge that the defect held. A relaxation stops, often at its first step in the second functional, once it is predicted to gain under 4 meV more in the first or 8 meV in the second, and that gain is counted. One that runs out of steps may have up to 50 meV left. The size correction (after Kumagai and Oba) uses a static permittivity of 13.4 to 14.5 by axis.", "Where Zr has a partly filled d or f shell, its levels are less sure, since r²SCAN misplaces such a shell.", "Only the nearest neighbours are listed, so longer bonds may be left out.", "The remaining notes are on the crystal's structure and ground state.", "The gap in r²SCAN+rVV10 is typically 20 to 30% too narrow, by our tests.", "With spin–orbit coupling a gap in r²SCAN+rVV10 is usually too narrow, so it needn't be nearer the real one than the gap without."], "structure": {"cell": {"a": 4.361, "b": 19.802, "c": 13.788}, "sites": [["Sr", "4a", 0, 0.1196, 0], ["Sr", "4a", 0, 0.1237, 0.3566], ["Y", "4a", 0, 0.2044, 0.6563], ["Al", "4a", 0, 0.4393, 0.255], ["Te", "4a", 0, 0.0429, 0.6451], ["Te", "4a", 0, 0.2945, 0.0046], ["Te", "4a", 0, 0.3124, 0.3172], ["Te", "4a", 0, 0.3554, 0.6767], ["Te", "4a", 0, 0.5014, 0.4177]], "relaxed_in": "r²SCAN+rVV10", "starting_structure": "a calculated one from the Alexandria database"}, "values": {"host_band_gap_eV": 1.76, "stable_charges": [1, 0], "further_charges_may_be_stable": true, "transition_levels": [{"charges": "+1/0", "above_valence_band_eV": 1.17, "below_conduction_band_eV": 0.6, "kind": "electron localised at the defect"}], "formation_energy_with_fermi_level_at_valence_band_top_eV": {"+1": -0.66, "0": 0.5, "-1": 2.5}, "formation_energy_with_fermi_level_in_mid_gap_eV": 0.22, "growth_for_these_energies": {"favours_the_defect": "most", "chemical_potentials_from_elements_at_0_K_eV": {"Zr": -1.5, "Y": -2.96}, "in_equilibrium_with": ["the phases into which the crystal would decompose, in its place", "solid SrTe from the Materials Project", "solid SrAl₂Te₄ (structure by analogy)", "solid SrY₂Te₄ (structure by analogy)", "solid ZrAl₃ from the Materials Project", "solid ZrTe₂ from the Materials Project"]}, "unpaired_electrons": {"+1": 0, "0": 1}, "capture_of_a_carrier": {"charge_before": 0, "captures": "hole", "zero_phonon_line_eV": 1.17, "relaxation_energy_eV": 0.22, "mean_phonon_energy_meV": 18, "huang_rhys_factor": 12.5, "classical_barrier_to_nonradiative_capture_eV": 1.0, "emission_peak_if_radiative_eV": 0.94, "emission_width_at_300_K_eV": 0.26}}, "ground_state": {"method": "r²SCAN+rVV10", "program": "our DFT code", "energy_above_hull_meV_per_atom": 9, "magnetic_order": "none"}, "notes_on_the_results": {"notes": ["Aligned by the mean electrostatic potential, HSE06's valence-band top lies 0.25 eV below r²SCAN+rVV10's, and its conduction-band bottom 0.10 eV above r²SCAN+rVV10's, whose gap is 1.41 eV with the supercell's settings. These values leave out spin–orbit coupling, which narrows the ground state's gap by 0.24 eV. Unless it is said below, a deep level stays put while those edges move, so its depth changes by that edge's shift.", "At the level (+1/0) the electron is localised on a single Zr (one with 6 Te neighbours). Its energy is taken from the orbital that it fills, in the distorted cell with that orbital empty, since r²SCAN would spread it out, and moves with the conduction-band bottom from r²SCAN to HSE06. It isn't known whether the defect can turn negative, since no starting structure put a second electron into the first one's distortion.", "At a charge of +1, it has 6 Te at 2.85 to 3.13 Å, where Y had 6 Te at 3.00 to 3.20 Å. At a charge of 0 the defect has the localised electron. 66% of its orbital is on one Zr, with 17% in all on two Y, up to 4.3 Å away. The Zr's 6 bonds to Te, of 2.85 to 3.13 Å, change by between −0.04 and +0.05 Å.", "These energies put the crystal 9 meV per atom above its competing phases of other formulas, which is within the functional's error, so it is taken as level with them, which narrows the chemical potentials' range or fixes them.", "Where a closed shell's last filled and first empty orbitals lay close in energy and were at least partly localised, our DFT code relaxed it in r²SCAN+rVV10 both without spin and as a triplet. For the charge of −1, where they lay 0.23 eV apart, the triplet was then relaxed in VASP too, and there it lies 0.06 eV lower than the closed shell, and so takes its place. So the spin at −1 is unsure in r²SCAN+rVV10. No state with opposed spins and no net moment was sought.", "At a charge of 0 the defect can capture a hole from the valence-band top, which frees 1.17 eV. The atoms then move, by 2.3 amu^½ Å in mass-weighted distance, and give 0.22 eV to phonons, so the emission peaks at 0.94 eV. Of that relaxation, 0.11 eV is the correction for the cell's size, mostly for the ions' polarisation beyond it. The motion and its forces are only those within the cell. By the forces that set off that motion, the phonons' mean energy is 18 meV, and so the Huang–Rhys factor is 12. That makes the band 0.15 eV wide at half its height in the cold, and 0.26 eV at 300 K. The two states' parabolas cross 1.00 eV up, which is the classical barrier to capture without light. Any error in HSE06's gap passes into these energies. Stiff modes rule the phonons' mean energy, so the Huang–Rhys factor is a lower bound. This isn't the light of a transition within Zr's own d or f shells, which wasn't calculated. In our tests in GaN, this method's emission peaks were 0.15 to 0.9 eV too low.", "With the Fermi level less than 0.66 eV above the valence-band top its energy is below zero, so it would form until it had pushed the Fermi level back."], "on_the_method": {"known_error": "Twenty donors' levels were 0.15 eV from measured ones on average, but the seven deeper than 0.1 eV were 0.4 off and the worst 1.4; formation energies were 0.5 eV off for Schottky and Frenkel pairs, nearly all in halides, and a like calculation of neutral oxygen vacancies was 0.8 eV off."}}, "run_times": {"this_property": ["Our DFT code, r²SCAN single point, 2 runs (18 atoms): 27 s (20 k-points) and 69 s (80 k-points) on 4 vCPUs (AMD EPYC).", "Our DFT code, r²SCAN single point with band energies (18 atoms, 20 k-points, bands at 54 k-points): 29 s on 16 vCPUs (AMD EPYC).", "Our DFT code, r²SCAN single point with band energies, 3 runs (18 atoms): from 31 s (20 k-points, bands at 10 k-points) to 64 s (60 k-points, bands at 4 k-points) on 4 vCPUs, summing to 2.1 min.", "Our DFT code, HSE06 single point (18 atoms, 24 k-points): 4.6 min on 32 vCPUs (Intel Xeon).", "Our DFT code, r²SCAN DFPT Γ-point phonons, permittivity and Born charges with their ground state (18 atoms, 24 k-points, 162-point k-mesh for the density and further k-points of its own for the field's response): 4.7 min on 16 vCPUs (Intel Xeon).", "pydefect, finite-size charge corrections, 18 runs: 2 to 3 s each on 4 vCPUs (AMD EPYC), summing to 39 s.", "Our DFT code, r²SCAN+rVV10 relaxation of a supercell's atoms, to compare its spins, 2 runs (54 atoms, 1 k-point): 2.1 min (2 steps) and 8.5 min (spin-polarised, 3 steps) on 4 vCPUs (Intel Xeon).", "Its runs, timed or not, include those on the perfect crystal, and any on an element, but not those behind its hull of competing phases."]}}